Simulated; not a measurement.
{"formula": "ZrP2S6", "space_group": "P4_2/m", "property": "core-level binding energy in X-ray photoemission", "of": {"line": "S 2p3/2"}, "method": {"name": "HSE06 without the valence electrons' spin–orbit coupling, with a core electron taken out of one atom in a supercell of 36 atoms, and the valence electrons relaxed (ΔSCF)", "program": "dft", "known_error": "In our tests without moments, this calculation in HSE06 missed 25 measured lines of B to Ti by 0.45 eV on average, mostly on the low side."}, "notes": ["The hole leaves the supercell charged. The DFT code adds 0.39 eV for its periodic images, with the electrons' permittivity of 5.0 to 6.9 that it gives in r²SCAN.", "Counted from the valence band's top, an energy tells as much of that top as of the atom's charge, and a spectrum that is counted from the Fermi level would lie higher.", "The sites of S are numbered as the structure lists them, and a value without a site is the mean over its atoms.", "The energies are the calculation's own, with no measured line to set their scale. In the supercell, the DFT code's search for a lower state of the electrons was off. Satellites, vibrations and surfaces are left out.", "The remaining notes are on the crystal's structure and ground state.", "The gap in r²SCAN is typically 20 to 30% too narrow, by our tests."], "structure": {"cell": {"a": 6.8, "c": 9.548}, "sites": [["Zr", "2e", 0, 0, 0.25], ["P", "4j", 0.0554, 0.3431, 0], ["S", "4j", 0.1807, 0.8405, 0], ["S", "8k", 0.207, 0.3066, 0.1791]], "relaxed_in": "r²SCAN", "starting_structure": "a calculated one from the Materials Project"}, "values": {"binding_energy_from_the_valence_band_top_eV": 160.48, "binding_energy_from_the_valence_band_top_by_site_eV": {"S1": 160.61, "S2": 160.41}, "counted_from": "the valence band's top"}, "ground_state": {"method": "r²SCAN", "program": "dft", "energy_above_hull_meV_per_atom": 0, "magnetic_order": "none"}, "notes_on_the_results": {"notes": ["The same calculation in plain r²SCAN gives a mean of 162.87 eV. Part of that difference is the core's own, and alike in all of the element's crystals."]}, "run_times": {"this_property": ["HSE06 single point (18 atoms, 32 k-points): 27 s on 16 vCPUs (AMD EPYC).", "r²SCAN DFPT permittivity and Born charges with their ground state (18 atoms, 54 k-points, further k-points of its own for the field's response): 27 s on 16 vCPUs (AMD EPYC).", "pydefect, image-charge correction: 2 s on 4 vCPUs (AMD EPYC).", "HSE06 ΔSCF core-level binding energy from a ground state and a spin-polarised core-hole run, 2 runs (36 atoms, 16 k-points): 14 to 23 min each on 32 vCPUs (AMD EPYC).", "r²SCAN single point (18 atoms, 32 k-points): 7 s on 4 vCPUs (AMD EPYC).", "r²SCAN ΔSCF core-level binding energy from a ground state and a spin-polarised core-hole run, 2 runs (36 atoms, 16 k-points): 62 to 64 s each on 16 vCPUs (AMD EPYC).", "Together these used 20 vCPU-hours."]}}